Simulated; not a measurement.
{"formula": "Hg2AsBr", "space_group": "Pmma", "property": "band gap", "method": {"name": "HSE06, without phonons or spin–orbit coupling, but for the values that name the coupling", "program": "dft", "known_error": "In our tests on 150 semiconductors to which it gave 1 to 4 eV, HSE06 missed the measured gap by 0.3 eV on average, and was up to about 1 eV too narrow in ionic ones."}, "notes": ["The change that spin–orbit coupling makes to the gap is from HSE06 made self-consistent with it.", "In our tests on 16 gaps under 4 eV, HSE06 with the coupling was 0.2 eV narrower than measured on average, and it can be 1 eV narrower in an ionic crystal."], "structure": {"cell": {"a": 7.231, "b": 4.727, "c": 6.988}, "sites": [["Hg", "2a", 0, 0, 0], ["Hg", "2f", 0.25, 0.5, 0.3814], ["As", "2e", 0.25, 0, 0.2486], ["Br", "2f", 0.25, 0.5, 0.7755]], "relaxed_in": "r²SCAN+rVV10", "starting_structure": "a calculated one from the Alexandria database"}, "values": {"band_gap_eV": 1.09, "gap_type": "direct", "valence_top_at": "Γ", "conduction_bottom_at": "Γ", "least_direct_gap_eV": 1.09, "band_gap_with_spin_orbit_eV": 1.16, "least_direct_gap_with_spin_orbit_eV": 1.16}, "ground_state": {"method": "r²SCAN+rVV10", "program": "dft", "energy_above_hull_meV_per_atom": 26, "band_gap_eV": 0.63, "band_gap_with_spin_orbit_eV": 0.69, "magnetic_order": "none"}, "run_times": {"this_property": ["HSE06 single point with band energies (8 atoms, 64 k-points, bands at 1 k-point): 13 s on 16 vCPUs (Intel Xeon).", "HSE06 single point (8 atoms, 16 k-points): 7 s on 16 vCPUs (Intel Xeon).", "HSE06+SOC single point (8 atoms, 16 k-points): 43 s on 16 vCPUs (Intel Xeon).", "Together these used 17 vCPU-minutes."]}}